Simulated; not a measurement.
{"fragment": "CCHCHC(O)CHC", "formula": "C6H3O", "face": "Ru(10-15)", "about": "Part of a network of reactions for the thermal atomic layer deposition of Ru on itself. The slab was cut from the crystal at rev-vdW-DF2's lattice (a = 2.711, c = 4.276 Å), and is 7.2 Å thick, with its lowest 50% of atoms held. It has narrow (0001) terraces, between steps of both close-packed sorts. In rev-vdW-DF2's tests of this slab with Cl, CO and an adatom, a finer k-mesh than the energies' moved an energy of adsorption by up to 0.01 eV (0.6%), a wider cell (where the site was the same) by 0.01 eV (0.6%), and more held layers by 0.13 eV (7.0%), where the percentages are of those energies' mean size.", "method": "Plane-wave PAW DFT. rev-vdW-DF2 made the structures and vibrations, from starts that learned potentials proposed, and r²SCAN+rVV10, optB88-vdW and RPBE are single points on those structures. optB88-vdW is close kin to rev-vdW-DF2, so their agreement shows little, and RPBE has no dispersion, so it binds large fragments too weakly. A star marks what is adsorbed. Each fragment is alone in its cell on a clean face, where a film that grows is crowded and rough. Energies are electronic, with no zero-point energy unless they say so. The slab is Ru80, with its lowest 40 atoms held, in a cell of 1.35 nm² by 22.5 Å, with a dipole correction. Its k-mesh is 2×2 shifted for structures and 3×3 for energies, which are extrapolated from a Gaussian smearing of 0.2 eV. Each energy had a search for lower electronic states. rev-vdW-DF2's also tested for a magnet, and the other methods have spin only where it found one. Free molecules and solids were relaxed in rev-vdW-DF2 too, in cells and meshes of their own, and each method has one cutoff for them and the slab. Atoms count as bonded within 1.22 times the sum of their covalent radii plus 0.1 Å, and hollows of different stacking aren't told apart. Wavenumbers are with the slab held still, so by the reduced mass the stretch of a bond to one of its atoms is too low, by up to about half where that atom is much the lighter.", "search": "The learned potential PET-MAD relaxed 112 starts, which were made by docking it at random sites. It then tried 96 changes to the lowest. Another learned potential relaxed 144 more starts. DFT relaxed 5 of the proposed structures.", "known_errors": ["Against 9 binding energies of H, O and small molecules on Ru, Rh and Ir, derived from measurements, the mean absolute error was 0.33 eV (29% of the mean size) in rev-vdW-DF2, 0.49 (43%) in r²SCAN+rVV10, 0.33 (29%) in optB88-vdW and 0.29 (25%) in RPBE. In rev-vdW-DF2, all of them were too strong. RPBE's error is mostly that of NH₃ and two alkanes, which it binds too weakly or not at all. In rev-vdW-DF2, 7 differences between them of over 0.2 eV (0.61 on average) were 25% off, and 100% had the right sign. So rev-vdW-DF2 missed our pass mark (0.2 eV and 25%, with differences under 50% off and 85% right in sign). Trends between faces are barely tested. No measured case had a halogen, a precursor or a large ligand, or was on Mo or a compound.", "A random 75 early fragments were searched again, about three times as hard and from another seed. In rev-vdW-DF2 that found a state over 0.1 eV lower (3% of a mean formation energy) in 6 of them, by at most 0.8 eV. The larger ones among them had had about 50 to 65 starts on PET-MAD, where later ones have 112."], "first_starts_that_became_something_else_on_PET-MAD": {"cyclo[C(O)CHCCCHCH]*": 2, "cyclo[CCH(C(CHC)(O))CH]*": 2, "CHCHC* + CCHCO*": 1, "CCHCHC(O)CC* + H*": 1, "others": 1}, "formation_energy_eV": {"reaction": "6 CH4(g) + H2O(g) → CCHCHC(O)CHC* + 11.5 H2(g)", "rev-vdW-DF2": 5.4, "r²SCAN+rVV10": 6.06, "optB88-vdW": 5.53, "RPBE": 8.12, "range": "2.72 eV, 43% of their mean size (0.66 eV without RPBE)", "signs": "agree"}, "in_rev-vdW-DF2": {"bonded": "C to 3 Ru (×2); C to 1 Ru (×3); O to 2 Ru", "bonds_to_the_slab_Å": {"C1–Ru(s)": [2.0, 2.0, 2.11], "C2–Ru(s)": [2.41], "C4–Ru(s)": [2.22], "O7–Ru(s)": [2.21, 2.26], "C8–Ru(s)": [2.22], "C10–Ru(s)": [2.02, 2.04, 2.08]}, "own_bonds_Å": {"C1–C2": 1.44, "C2–C4": 1.43, "C4–C6": 1.45, "C6–O7": 1.32, "C6–C8": 1.46, "C8–C10": 1.44}, "bader_charge_e": -1.56, "bader_charges_e": {"C1": -0.47, "C2": -0.1, "C4": -0.11, "C6": 0.65, "O7": -1.08, "C8": -0.1, "C10": -0.51}, "work_function_eV": {"clean": 4.87, "with_it": 4.76}, "d_band_centre_of_the_bonded_atoms_when_clean_eV": -1.43, "largest_move_of_a_slab_atom_Å": 0.14, "wavenumbers_cm-1": "162 230 243 264 315 359 388 428 438 461 508 540 578 637 708 751 805 811 873 1045 1121 1158 1169 1232 1303 1338 1381 2920 3025 3033", "poses_and_their_eV_above_it_on_the_structures_mesh": [["C to 3 Ru (×2); C to 1 Ru (×3); O to 2 Ru", 0.0], ["C to 4 Ru (×2); C to 1 Ru (×4); O to 1 Ru", 0.09], ["C to 3 Ru (×2); C to 1 Ru (×3); O to 2 Ru", 0.16], ["C to 3 Ru (×2); C to 2 Ru; C to 1 Ru (×2); O to 1 Ru", 0.17], ["C to 3 Ru (×2); C to 2 Ru; C to 1 Ru (×3); O to 2 Ru", 0.25]], "structure_Å": "C1 0.00 0.00 0.51; C2 -1.32 0.06 1.06; H3 -1.74 -0.87 1.49; C4 -2.05 1.26 1.36; H5 -2.97 1.15 1.94; C6 -1.52 2.61 1.31; O7 -0.22 2.83 1.35; C8 -2.45 3.74 1.29; H9 -2.05 4.68 1.70; C10 -3.82 3.63 0.88; Ru(s) -0.15 -0.03 -1.60; Ru(s) 1.16 1.56 0.08; Ru(s) 1.48 -1.26 0.03; Ru(s) -2.52 1.03 -0.79; Ru(s) 0.95 4.16 0.03; Ru(s) -2.75 3.79 -0.91; Ru(s) -5.07 4.93 -0.07; Ru(s) -4.83 2.17 -0.09"}, "run_times": ["a search for a fragment's poses with the learned potential PET-MAD (90 atoms): 713 s on 16 vCPUs (Intel Xeon).", "relaxations with a learned potential, and not DFT (90 atoms): 22 s on one shared H100.", "rev-vdW-DF2 relaxation of a slab, 6 runs (80 to 90 atoms): 45 to 467 s each on 16 vCPUs (AMD EPYC, Intel Xeon).", "rev-vdW-DF2 single point on a slab, with a search for lower electronic states, 4 runs (80 to 90 atoms): 29 to 643 s each on 16 vCPUs (AMD EPYC).", "r²SCAN+rVV10 single point on a slab, with a search for lower electronic states, 2 runs (80 to 90 atoms): 156 to 754 s each on 16 vCPUs (AMD EPYC, Intel Xeon).", "optB88-vdW single point on a slab, with a search for lower electronic states, 2 runs (80 to 90 atoms): 54 to 86 s each on 16 vCPUs (AMD EPYC, Intel Xeon).", "RPBE single point on a slab, with a search for lower electronic states, 2 runs (80 to 90 atoms): 37 to 88 s each on 16 vCPUs (AMD EPYC, Intel Xeon).", "rev-vdW-DF2 force constants of an adsorbate by finite differences in the DFT code, 2 runs (90 atoms): 2,152 to 2,563 s each on 16 vCPUs (Intel Xeon)."]}